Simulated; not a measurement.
{"formula": "CaTa2O6", "space_group": "C2/m", "property": "spin–orbit splittings at the band edges", "method": {"name": "r²SCAN with spin–orbit coupling", "program": "dft", "known_error": "In our tests on 11 semiconductors with no atom heavier than tellurium, r²SCAN's split-off energies were typically 5% under the measured ones (in Carrier and Wei, arXiv:cond-mat/0403409), while its gaps are usually too narrow, and its spin splittings have had only one test against measurement (Sakano et al., arXiv:1205.3005)."}, "notes": ["The bands, and so the gap, were made self-consistent with spin–orbit coupling, with no atom moved.", "The crystal has an inversion, which with time reversal keeps every level twofold, so no band's spins are split.", "Coordinates of k are in the reciprocal axes of the conventional cell.", "The remaining notes are on the crystal's structure and ground state.", "In a wide-gap oxide of Ti, V, Nb, Ta, Mo or W, the gap in r²SCAN is typically 0 to 15% below the measured edge of absorption, by our tests."], "values": {"r²SCAN_gap_without_the_coupling_eV": 4.75, "r²SCAN_gap_with_the_coupling_eV": 4.74, "valence_top_at": "zone-boundary point k = (1, 0, 0)", "conduction_bottom_at": "zone-boundary point k = (1, 0, 0)", "valence_spin_splitting_meV": 0, "valence_spin_splitting_coefficient_α_eV_Å": 0, "conduction_spin_splitting_meV": 0, "conduction_spin_splitting_coefficient_α_eV_Å": 0}, "measured": ["Measured on CaTa2O6 (phase not stated): band gap 4.0 eV."], "structure": {"cell": {"a": 9.976, "b": 3.817, "c": 7.241, "beta": 116.1}, "sites": [["Ca", "2a", 0, 0, 0], ["Ta", "4i", 0.1785, 0, 0.626], ["O", "4i", 0.0158, 0, 0.6862], ["O", "4i", 0.2995, 0, 0.4336], ["O", "4i", 0.3369, 0, 0.8786]], "relaxed_in": "r²SCAN", "starting_structure": "a calculated one from the Alexandria database"}, "ground_state": {"method": "r²SCAN", "program": "dft", "energy_above_hull_meV_per_atom": 46, "magnetic_order": "none"}, "notes_on_the_results": {"notes": ["Without the coupling, neither edge is a threefold level that lies clear of the other bands, so no split-off energy is given.", "The remaining notes are on the crystal's structure and ground state.", "The crystal lies 46 meV per atom above another structure of this formula, a measured one (COD 9012587) in space group Pnma."]}, "run_times": {"this_property": ["r²SCAN+SOC single point with band energies (9 atoms, 72 k-points, with a search for the band edges over many further k-points): 14 s on 16 vCPUs (Intel Xeon)."]}}